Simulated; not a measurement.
{"series": "interstitial H in a stack of amorphous Al₂O₃ on bixbyite In₂O₃(001), by its depth at interface 1, bixbyite In₂O₃(001) under amorphous Al₂O₃", "what_changes": "its depth, and with it the local bonds and strain, and the potential of any built-in field, which in a glass is an accident of this small cell", "about": "These values are gathered from the members' own records, and the series may have further members that aren't given here. A pair of members is compared in the methods that have both. The methods disagree on it if two put it in opposite orders, each by more than any stated margin, and it's otherwise too close to tell if one is within that margin. Signs are counted likewise. A percentage is null where the mean size is within the margin. Agreement between methods doesn't show that they're right.", "quantities": [{"quantity": "the formation energy of charge 0, in eV, with atoms exchanged with their elements", "methods_and_checks": ["Plane-wave PAW DFT, with waves that fade out about a cutoff of 510 eV and end at 561, the one k-point (¼, ¼, ¼) and 0.01 eV of Gaussian smearing. The meta-GGA r²SCAN and the screened hybrid HSE06 each relaxed all the atoms, at a fixed lattice. Each cell is a periodic stack of 200 to 350 atoms or so, and a charge's images are corrected for in a model of layered dielectrics. Each charge has the lowest form that a search found near that site with the charge kept at the defect. Where a level lies outside the stack's gap, one of its charges is only metastable, and may lie several eV over a form that gives its carrier to the bands. A layer's band edges are calculated apart, in the same functional on a k-mesh, and lined up by the potential at its inner atoms. They are the bulk material's, and lack a thin layer's confinement, though a monolayer's are those of the lone sheet. A crystal's have r²SCAN's shift from spin–orbit coupling, which nothing else has, and a glass's lie in the tails of its bands. Against 10 measured levels of dangling bonds at Si and SiC under SiO₂, HSE06 was 0.58 eV off on average (28% of the gap). That failed our check, as it did no better between like cases than predicting no change. On Si its +1/0 levels were on average 0.31 eV too low (28%), and its 0/−1 levels 0.13 eV too high (12%). On SiC those of a C adatom over a second-layer C, which may not be the measured centre, were 2.01 eV too high (62%). Against 46 measured levels of main-group defects in bulk crystals, placed in the middle of such stacks' channels, HSE06 gave a value for 43, and was 0.13 eV off on average (7% of the gap). That missed our marks, but beat predicting no change between like cases. Against 24 measured levels of transition metals placed likewise, HSE06 was 0.18 eV off on average (13% of the gap). That passed our check. Against 9 measured levels in insulators, which are less surely assigned, HSE06 gave a value for 7, and was 0.54 eV off on average (8% of the insulator's calculated gap), mostly too low. That missed our marks, but beat predicting no change between like cases. Against 36 measured valence offsets at insulators, HSE06 was 0.73 eV off on average (36% of their size), mostly too low. That missed our marks, but beat predicting no change between like cases. HSE06's isotropic hyperfine couplings were a median of 22% from 9 measured ones. That missed our marks, but beat predicting no change between like cases. On amorphous Al₂O₃ on bixbyite In₂O₃(001): The disorder of so small a cell leaves a built-in field of about 0.5 V/nm in the film, in HSE06, which shifts its levels with depth."], "members": [{"member": "7.3 Å into the bixbyite In₂O₃ from interface 1, bixbyite In₂O₃(001) under amorphous Al₂O₃ (started beside O53)", "HSE06": 2.61, "HISS": 2.67, "r²SCAN": 2.45}, {"member": "2.3 Å into the bixbyite In₂O₃ from interface 1, bixbyite In₂O₃(001) under amorphous Al₂O₃ (started beside O100)", "HSE06": 2.63, "HISS": 2.69, "r²SCAN": 2.47}, {"member": "2.1 Å into the bixbyite In₂O₃ from interface 1, bixbyite In₂O₃(001) under amorphous Al₂O₃ (started beside O118)", "note": "In a cell of twice the area, charge −1 relaxed to other bonds, which is part of its change there.", "HSE06": 2.55, "HISS": 2.6, "r²SCAN": 2.39}, {"member": "0.9 Å into the bixbyite In₂O₃ from interface 1, bixbyite In₂O₃(001) under amorphous Al₂O₃ (started beside O203)", "note": "In HSE06 these atoms have left their sites in the clean stack, by up to 2.0 Å: in charge +1, Al164. The energies and levels of such a charge include that rearrangement.", "HSE06": 2.65, "HISS": 2.76, "r²SCAN": 2.51}, {"member": "1.2 Å into the amorphous Al₂O₃ from interface 1, bixbyite In₂O₃(001) under amorphous Al₂O₃ (started beside O172)", "HSE06": 2.39, "HISS": 2.47, "r²SCAN": 2.25}, {"member": "4.9 Å into the amorphous Al₂O₃ from interface 2, bixbyite In₂O₃(001) over amorphous Al₂O₃ (started beside O181)", "note": "Its own record counts from the other face of bixbyite In₂O₃, whose edge differs by -0.16 eV in HSE06.", "HSE06": 2.42, "HISS": 2.41, "r²SCAN": 2.28}], "agreement": {"margin": 0.05, "all methods": {"on_each_member's_sign": {"agree": 6, "disagree": 0}, "on_each_pair's_order": {"agree": 11, "disagree": 0, "too_close_to_tell": 4}}, "HISS against HSE06": {"on_each_member's_sign": {"agree": 6, "disagree": 0}, "on_each_pair's_order": {"agree": 11, "disagree": 0, "too_close_to_tell": 4}, "mean_difference": 0.0583, "mean_absolute_difference_as_percent_of_the_mean_size": 2.4, "mean_absolute_difference_in_changes_between_members_as_percent_of_their_mean_size": 34.7}, "r²SCAN against HSE06": {"on_each_member's_sign": {"agree": 6, "disagree": 0}, "on_each_pair's_order": {"agree": 11, "disagree": 0, "too_close_to_tell": 4}, "mean_difference": -0.15, "mean_absolute_difference_as_percent_of_the_mean_size": 5.9, "mean_absolute_difference_in_changes_between_members_as_percent_of_their_mean_size": 9.0}}}, {"quantity": "the level 0/−1, in eV over the valence edge of bixbyite In₂O₃", "methods_and_checks": ["Plane-wave PAW DFT, with waves that fade out about a cutoff of 510 eV and end at 561, the one k-point (¼, ¼, ¼) and 0.01 eV of Gaussian smearing. The meta-GGA r²SCAN and the screened hybrid HSE06 each relaxed all the atoms, at a fixed lattice. Each cell is a periodic stack of 200 to 350 atoms or so, and a charge's images are corrected for in a model of layered dielectrics. Each charge has the lowest form that a search found near that site with the charge kept at the defect. Where a level lies outside the stack's gap, one of its charges is only metastable, and may lie several eV over a form that gives its carrier to the bands. A layer's band edges are calculated apart, in the same functional on a k-mesh, and lined up by the potential at its inner atoms. They are the bulk material's, and lack a thin layer's confinement, though a monolayer's are those of the lone sheet. A crystal's have r²SCAN's shift from spin–orbit coupling, which nothing else has, and a glass's lie in the tails of its bands. Against 10 measured levels of dangling bonds at Si and SiC under SiO₂, HSE06 was 0.58 eV off on average (28% of the gap). That failed our check, as it did no better between like cases than predicting no change. On Si its +1/0 levels were on average 0.31 eV too low (28%), and its 0/−1 levels 0.13 eV too high (12%). On SiC those of a C adatom over a second-layer C, which may not be the measured centre, were 2.01 eV too high (62%). Against 46 measured levels of main-group defects in bulk crystals, placed in the middle of such stacks' channels, HSE06 gave a value for 43, and was 0.13 eV off on average (7% of the gap). That missed our marks, but beat predicting no change between like cases. Against 24 measured levels of transition metals placed likewise, HSE06 was 0.18 eV off on average (13% of the gap). That passed our check. Against 9 measured levels in insulators, which are less surely assigned, HSE06 gave a value for 7, and was 0.54 eV off on average (8% of the insulator's calculated gap), mostly too low. That missed our marks, but beat predicting no change between like cases. Against 36 measured valence offsets at insulators, HSE06 was 0.73 eV off on average (36% of their size), mostly too low. That missed our marks, but beat predicting no change between like cases. HSE06's isotropic hyperfine couplings were a median of 22% from 9 measured ones. That missed our marks, but beat predicting no change between like cases. On amorphous Al₂O₃ on bixbyite In₂O₃(001): The disorder of so small a cell leaves a built-in field of about 0.5 V/nm in the film, in HSE06, which shifts its levels with depth."], "members": [{"member": "in charge 0, 7.3 Å into the bixbyite In₂O₃ from interface 1, bixbyite In₂O₃(001) under amorphous Al₂O₃; in charge −1, 7.1 Å into the bixbyite In₂O₃ from interface 1, bixbyite In₂O₃(001) under amorphous Al₂O₃ (started beside O53)", "note": "In HSE06 these two charges are never the lowest together.", "HSE06": 2.26, "HISS": 2.81, "TASK": 1.64, "r²SCAN": 1.62}, {"member": "in charge 0, 2.1 Å into the bixbyite In₂O₃ from interface 1, bixbyite In₂O₃(001) under amorphous Al₂O₃; in charge −1, 2.0 Å into the bixbyite In₂O₃ from interface 1, bixbyite In₂O₃(001) under amorphous Al₂O₃ (started beside O118)", "note": "In HSE06 these two charges are never the lowest together. In a cell of twice the area, charge −1 relaxed to other bonds, which is part of its change there.", "HSE06": 2.18, "HISS": 2.67, "TASK": 1.53, "r²SCAN": 1.5}, {"member": "in charge 0, 2.3 Å into the bixbyite In₂O₃ from interface 1, bixbyite In₂O₃(001) under amorphous Al₂O₃; in charge −1, 1.3 Å into the bixbyite In₂O₃ from interface 1, bixbyite In₂O₃(001) under amorphous Al₂O₃ (started beside O100)", "note": "In HSE06 these two charges are never the lowest together.", "HSE06": 1.57, "HISS": 2.12, "TASK": 0.82, "r²SCAN": 0.87}, {"member": "in charge 0, 0.9 Å into the bixbyite In₂O₃ from interface 1, bixbyite In₂O₃(001) under amorphous Al₂O₃; in charge −1, 0.4 Å into the bixbyite In₂O₃ from interface 1, bixbyite In₂O₃(001) under amorphous Al₂O₃ (started beside O203)", "note": "In HSE06 these two charges are never the lowest together. In HSE06 these atoms have left their sites in the clean stack, by up to 2.0 Å: in charge +1, Al164. The energies and levels of such a charge include that rearrangement.", "HSE06": 1.86, "HISS": 2.3, "TASK": 1.35, "r²SCAN": 1.25}, {"member": "in charge 0, 1.2 Å into the amorphous Al₂O₃ from interface 1, bixbyite In₂O₃(001) under amorphous Al₂O₃; in charge −1, 1.3 Å into the bixbyite In₂O₃ from interface 1, bixbyite In₂O₃(001) under amorphous Al₂O₃ (started beside O172)", "note": "In HSE06 these two charges are never the lowest together.", "HSE06": 1.78, "HISS": 2.31, "TASK": 1.07, "r²SCAN": 1.07}, {"member": "in charge 0, 4.9 Å into the amorphous Al₂O₃ from interface 2, bixbyite In₂O₃(001) over amorphous Al₂O₃; in charge −1, 5.2 Å into the amorphous Al₂O₃ from interface 1, bixbyite In₂O₃(001) under amorphous Al₂O₃ (started beside O181)", "note": "In HSE06 these two charges are never the lowest together. Its own record counts from the other face of bixbyite In₂O₃, whose edge differs by -0.16 eV in HSE06.", "HSE06": 2.17, "HISS": 2.81, "TASK": 1.48, "r²SCAN": 1.52}], "agreement": {"margin": 0.05, "HISS against HSE06": {"on_each_member's_sign": {"agree": 6, "disagree": 0}, "on_each_pair's_order": {"agree": 12, "disagree": 0, "too_close_to_tell": 3}, "mean_difference": 0.533, "mean_absolute_difference_as_percent_of_the_mean_size": 27.1, "mean_absolute_difference_in_changes_between_members_as_percent_of_their_mean_size": 24.2}, "TASK against HSE06": {"on_each_member's_sign": {"agree": 6, "disagree": 0}, "on_each_pair's_order": {"agree": 14, "disagree": 0, "too_close_to_tell": 1}, "mean_difference": -0.655, "mean_absolute_difference_as_percent_of_the_mean_size": 33.2, "mean_absolute_difference_in_changes_between_members_as_percent_of_their_mean_size": 30.4}, "r²SCAN against HSE06": {"on_each_member's_sign": {"agree": 6, "disagree": 0}, "on_each_pair's_order": {"agree": 14, "disagree": 0, "too_close_to_tell": 1}, "mean_difference": -0.665, "mean_absolute_difference_as_percent_of_the_mean_size": 33.8, "mean_absolute_difference_in_changes_between_members_as_percent_of_their_mean_size": 14.3}}}, {"quantity": "the formation energy of charge −1, in eV, with atoms exchanged with their elements and the Fermi level at the valence edge of bixbyite In₂O₃", "methods_and_checks": ["Plane-wave PAW DFT, with waves that fade out about a cutoff of 510 eV and end at 561, the one k-point (¼, ¼, ¼) and 0.01 eV of Gaussian smearing. The meta-GGA r²SCAN and the screened hybrid HSE06 each relaxed all the atoms, at a fixed lattice. Each cell is a periodic stack of 200 to 350 atoms or so, and a charge's images are corrected for in a model of layered dielectrics. Each charge has the lowest form that a search found near that site with the charge kept at the defect. Where a level lies outside the stack's gap, one of its charges is only metastable, and may lie several eV over a form that gives its carrier to the bands. A layer's band edges are calculated apart, in the same functional on a k-mesh, and lined up by the potential at its inner atoms. They are the bulk material's, and lack a thin layer's confinement, though a monolayer's are those of the lone sheet. A crystal's have r²SCAN's shift from spin–orbit coupling, which nothing else has, and a glass's lie in the tails of its bands. Against 10 measured levels of dangling bonds at Si and SiC under SiO₂, HSE06 was 0.58 eV off on average (28% of the gap). That failed our check, as it did no better between like cases than predicting no change. On Si its +1/0 levels were on average 0.31 eV too low (28%), and its 0/−1 levels 0.13 eV too high (12%). On SiC those of a C adatom over a second-layer C, which may not be the measured centre, were 2.01 eV too high (62%). Against 46 measured levels of main-group defects in bulk crystals, placed in the middle of such stacks' channels, HSE06 gave a value for 43, and was 0.13 eV off on average (7% of the gap). That missed our marks, but beat predicting no change between like cases. Against 24 measured levels of transition metals placed likewise, HSE06 was 0.18 eV off on average (13% of the gap). That passed our check. Against 9 measured levels in insulators, which are less surely assigned, HSE06 gave a value for 7, and was 0.54 eV off on average (8% of the insulator's calculated gap), mostly too low. That missed our marks, but beat predicting no change between like cases. Against 36 measured valence offsets at insulators, HSE06 was 0.73 eV off on average (36% of their size), mostly too low. That missed our marks, but beat predicting no change between like cases. HSE06's isotropic hyperfine couplings were a median of 22% from 9 measured ones. That missed our marks, but beat predicting no change between like cases. On amorphous Al₂O₃ on bixbyite In₂O₃(001): The disorder of so small a cell leaves a built-in field of about 0.5 V/nm in the film, in HSE06, which shifts its levels with depth."], "members": [{"member": "7.1 Å into the bixbyite In₂O₃ from interface 1, bixbyite In₂O₃(001) under amorphous Al₂O₃ (started beside O53)", "HSE06": 4.87, "HISS": 5.48, "r²SCAN": 4.07}, {"member": "2.0 Å into the bixbyite In₂O₃ from interface 1, bixbyite In₂O₃(001) under amorphous Al₂O₃ (started beside O118)", "note": "In a cell of twice the area, charge −1 relaxed to other bonds, which is part of its change there.", "HSE06": 4.74, "HISS": 5.28, "r²SCAN": 3.89}, {"member": "1.3 Å into the bixbyite In₂O₃ from interface 1, bixbyite In₂O₃(001) under amorphous Al₂O₃ (started beside O100)", "HSE06": 4.2, "HISS": 4.81, "r²SCAN": 3.34}, {"member": "1.3 Å into the bixbyite In₂O₃ from interface 1, bixbyite In₂O₃(001) under amorphous Al₂O₃ (started beside O172)", "HSE06": 4.18, "HISS": 4.78, "r²SCAN": 3.32}, {"member": "0.4 Å into the bixbyite In₂O₃ from interface 1, bixbyite In₂O₃(001) under amorphous Al₂O₃ (started beside O203)", "note": "In HSE06 these atoms have left their sites in the clean stack, by up to 2.0 Å: in charge +1, Al164. The energies and levels of such a charge include that rearrangement.", "HSE06": 4.52, "HISS": 5.06, "r²SCAN": 3.76}, {"member": "1.5 Å into the amorphous Al₂O₃ from interface 1, bixbyite In₂O₃(001) under amorphous Al₂O₃ (started beside O193)", "HSE06": 5.01, "HISS": 5.55, "r²SCAN": 4.16}, {"member": "5.2 Å into the amorphous Al₂O₃ from interface 1, bixbyite In₂O₃(001) under amorphous Al₂O₃ (started beside O181)", "note": "Its own record counts from the other face of bixbyite In₂O₃, whose edge differs by -0.16 eV in HSE06.", "HSE06": 4.59, "HISS": 5.21, "r²SCAN": 3.8}], "agreement": {"margin": 0.05, "all methods": {"on_each_member's_sign": {"agree": 7, "disagree": 0}, "on_each_pair's_order": {"agree": 19, "disagree": 0, "too_close_to_tell": 2}}, "HISS against HSE06": {"on_each_member's_sign": {"agree": 7, "disagree": 0}, "on_each_pair's_order": {"agree": 20, "disagree": 0, "too_close_to_tell": 1}, "mean_difference": 0.58, "mean_absolute_difference_as_percent_of_the_mean_size": 12.6, "mean_absolute_difference_in_changes_between_members_as_percent_of_their_mean_size": 11.1}, "r²SCAN against HSE06": {"on_each_member's_sign": {"agree": 7, "disagree": 0}, "on_each_pair's_order": {"agree": 19, "disagree": 0, "too_close_to_tell": 2}, "mean_difference": -0.824, "mean_absolute_difference_as_percent_of_the_mean_size": 18.0, "mean_absolute_difference_in_changes_between_members_as_percent_of_their_mean_size": 12.1}}}, {"quantity": "the level +1/0, in eV over the valence edge of bixbyite In₂O₃", "methods_and_checks": ["Plane-wave PAW DFT, with waves that fade out about a cutoff of 510 eV and end at 561, the one k-point (¼, ¼, ¼) and 0.01 eV of Gaussian smearing. The meta-GGA r²SCAN and the screened hybrid HSE06 each relaxed all the atoms, at a fixed lattice. Each cell is a periodic stack of 200 to 350 atoms or so, and a charge's images are corrected for in a model of layered dielectrics. Each charge has the lowest form that a search found near that site with the charge kept at the defect. Where a level lies outside the stack's gap, one of its charges is only metastable, and may lie several eV over a form that gives its carrier to the bands. A layer's band edges are calculated apart, in the same functional on a k-mesh, and lined up by the potential at its inner atoms. They are the bulk material's, and lack a thin layer's confinement, though a monolayer's are those of the lone sheet. A crystal's have r²SCAN's shift from spin–orbit coupling, which nothing else has, and a glass's lie in the tails of its bands. Against 10 measured levels of dangling bonds at Si and SiC under SiO₂, HSE06 was 0.58 eV off on average (28% of the gap). That failed our check, as it did no better between like cases than predicting no change. On Si its +1/0 levels were on average 0.31 eV too low (28%), and its 0/−1 levels 0.13 eV too high (12%). On SiC those of a C adatom over a second-layer C, which may not be the measured centre, were 2.01 eV too high (62%). Against 46 measured levels of main-group defects in bulk crystals, placed in the middle of such stacks' channels, HSE06 gave a value for 43, and was 0.13 eV off on average (7% of the gap). That missed our marks, but beat predicting no change between like cases. Against 24 measured levels of transition metals placed likewise, HSE06 was 0.18 eV off on average (13% of the gap). That passed our check. Against 9 measured levels in insulators, which are less surely assigned, HSE06 gave a value for 7, and was 0.54 eV off on average (8% of the insulator's calculated gap), mostly too low. That missed our marks, but beat predicting no change between like cases. Against 36 measured valence offsets at insulators, HSE06 was 0.73 eV off on average (36% of their size), mostly too low. That missed our marks, but beat predicting no change between like cases. HSE06's isotropic hyperfine couplings were a median of 22% from 9 measured ones. That missed our marks, but beat predicting no change between like cases. On amorphous Al₂O₃ on bixbyite In₂O₃(001): The disorder of so small a cell leaves a built-in field of about 0.5 V/nm in the film, in HSE06, which shifts its levels with depth."], "members": [{"member": "in charge +1, 3.9 Å into the bixbyite In₂O₃ from interface 1, bixbyite In₂O₃(001) under amorphous Al₂O₃; in charge 0, 7.3 Å into the bixbyite In₂O₃ from interface 1, bixbyite In₂O₃(001) under amorphous Al₂O₃ (started beside O53)", "note": "In HSE06 these two charges are never the lowest together.", "HSE06": 5.41, "HISS": 6.05, "TASK": 4.87, "r²SCAN": 4.43}, {"member": "in charge +1, 2.9 Å into the bixbyite In₂O₃ from interface 1, bixbyite In₂O₃(001) under amorphous Al₂O₃; in charge 0, 2.3 Å into the bixbyite In₂O₃ from interface 1, bixbyite In₂O₃(001) under amorphous Al₂O₃ (started beside O100)", "note": "In HSE06 these two charges are never the lowest together.", "HSE06": 5.41, "HISS": 6.12, "TASK": 4.74, "r²SCAN": 4.38}, {"member": "in charge +1, 0.6 Å into the amorphous Al₂O₃ from interface 1, bixbyite In₂O₃(001) under amorphous Al₂O₃; in charge 0, 2.1 Å into the bixbyite In₂O₃ from interface 1, bixbyite In₂O₃(001) under amorphous Al₂O₃ (started beside O118)", "note": "In HSE06 these two charges are never the lowest together. In a cell of twice the area, charge −1 relaxed to other bonds, which is part of its change there.", "HSE06": 5.43, "HISS": 6.08, "TASK": 4.79, "r²SCAN": 4.41}, {"member": "in charge +1, 2.7 Å into the amorphous Al₂O₃ from interface 1, bixbyite In₂O₃(001) under amorphous Al₂O₃; in charge 0, 0.9 Å into the bixbyite In₂O₃ from interface 1, bixbyite In₂O₃(001) under amorphous Al₂O₃ (started beside O203)", "note": "In HSE06 these two charges are never the lowest together. In HSE06 these atoms have left their sites in the clean stack, by up to 2.0 Å: in charge +1, Al164. The energies and levels of such a charge include that rearrangement.", "HSE06": 6.31, "HISS": 7.29, "TASK": 5.11, "r²SCAN": 5.14}, {"member": "in charge +1, 1.2 Å into the amorphous Al₂O₃ from interface 1, bixbyite In₂O₃(001) under amorphous Al₂O₃; in charge 0, 1.2 Å into the amorphous Al₂O₃ from interface 1, bixbyite In₂O₃(001) under amorphous Al₂O₃ (started beside O172)", "note": "In HSE06 these two charges are never the lowest together.", "HSE06": 5.83, "HISS": 6.5, "TASK": 5.3, "r²SCAN": 4.86}, {"member": "in charge +1, 4.2 Å into the amorphous Al₂O₃ from interface 2, bixbyite In₂O₃(001) over amorphous Al₂O₃; in charge 0, 4.9 Å into the amorphous Al₂O₃ from interface 2, bixbyite In₂O₃(001) over amorphous Al₂O₃ (started beside O181)", "note": "In HSE06 these two charges are never the lowest together. Its own record counts from the other face of bixbyite In₂O₃, whose edge differs by -0.16 eV in HSE06.", "HSE06": 5.33, "HISS": 6.08, "TASK": 4.47, "r²SCAN": 4.31}], "agreement": {"margin": 0.05, "HISS against HSE06": {"on_each_member's_sign": {"agree": 6, "disagree": 0}, "on_each_pair's_order": {"agree": 9, "disagree": 0, "too_close_to_tell": 6}, "mean_difference": 0.733, "mean_absolute_difference_as_percent_of_the_mean_size": 13.0, "mean_absolute_difference_in_changes_between_members_as_percent_of_their_mean_size": 33.0}, "TASK against HSE06": {"on_each_member's_sign": {"agree": 6, "disagree": 0}, "on_each_pair's_order": {"agree": 11, "disagree": 1, "too_close_to_tell": 3}, "mean_difference": -0.74, "mean_absolute_difference_as_percent_of_the_mean_size": 13.2, "mean_absolute_difference_in_changes_between_members_as_percent_of_their_mean_size": 70.2}, "r²SCAN against HSE06": {"on_each_member's_sign": {"agree": 6, "disagree": 0}, "on_each_pair's_order": {"agree": 12, "disagree": 0, "too_close_to_tell": 3}, "mean_difference": -1.03, "mean_absolute_difference_as_percent_of_the_mean_size": 18.4, "mean_absolute_difference_in_changes_between_members_as_percent_of_their_mean_size": 18.6}}}, {"quantity": "the level +1/−1, in eV over the valence edge of bixbyite In₂O₃", "methods_and_checks": ["Plane-wave PAW DFT, with waves that fade out about a cutoff of 510 eV and end at 561, the one k-point (¼, ¼, ¼) and 0.01 eV of Gaussian smearing. The meta-GGA r²SCAN and the screened hybrid HSE06 each relaxed all the atoms, at a fixed lattice. Each cell is a periodic stack of 200 to 350 atoms or so, and a charge's images are corrected for in a model of layered dielectrics. Each charge has the lowest form that a search found near that site with the charge kept at the defect. Where a level lies outside the stack's gap, one of its charges is only metastable, and may lie several eV over a form that gives its carrier to the bands. A layer's band edges are calculated apart, in the same functional on a k-mesh, and lined up by the potential at its inner atoms. They are the bulk material's, and lack a thin layer's confinement, though a monolayer's are those of the lone sheet. A crystal's have r²SCAN's shift from spin–orbit coupling, which nothing else has, and a glass's lie in the tails of its bands. Against 10 measured levels of dangling bonds at Si and SiC under SiO₂, HSE06 was 0.58 eV off on average (28% of the gap). That failed our check, as it did no better between like cases than predicting no change. On Si its +1/0 levels were on average 0.31 eV too low (28%), and its 0/−1 levels 0.13 eV too high (12%). On SiC those of a C adatom over a second-layer C, which may not be the measured centre, were 2.01 eV too high (62%). Against 46 measured levels of main-group defects in bulk crystals, placed in the middle of such stacks' channels, HSE06 gave a value for 43, and was 0.13 eV off on average (7% of the gap). That missed our marks, but beat predicting no change between like cases. Against 24 measured levels of transition metals placed likewise, HSE06 was 0.18 eV off on average (13% of the gap). That passed our check. Against 9 measured levels in insulators, which are less surely assigned, HSE06 gave a value for 7, and was 0.54 eV off on average (8% of the insulator's calculated gap), mostly too low. That missed our marks, but beat predicting no change between like cases. Against 36 measured valence offsets at insulators, HSE06 was 0.73 eV off on average (36% of their size), mostly too low. That missed our marks, but beat predicting no change between like cases. HSE06's isotropic hyperfine couplings were a median of 22% from 9 measured ones. That missed our marks, but beat predicting no change between like cases. On amorphous Al₂O₃ on bixbyite In₂O₃(001): The disorder of so small a cell leaves a built-in field of about 0.5 V/nm in the film, in HSE06, which shifts its levels with depth."], "members": [{"member": "in charge +1, 3.9 Å into the bixbyite In₂O₃ from interface 1, bixbyite In₂O₃(001) under amorphous Al₂O₃; in charge −1, 7.1 Å into the bixbyite In₂O₃ from interface 1, bixbyite In₂O₃(001) under amorphous Al₂O₃ (started beside O53)", "HSE06": 3.84, "HISS": 4.43, "TASK": 3.26, "r²SCAN": 3.02}, {"member": "in charge +1, 2.9 Å into the bixbyite In₂O₃ from interface 1, bixbyite In₂O₃(001) under amorphous Al₂O₃; in charge −1, 1.3 Å into the bixbyite In₂O₃ from interface 1, bixbyite In₂O₃(001) under amorphous Al₂O₃ (started beside O100)", "HSE06": 3.49, "HISS": 4.12, "TASK": 2.78, "r²SCAN": 2.63}, {"member": "in charge +1, 0.6 Å into the amorphous Al₂O₃ from interface 1, bixbyite In₂O₃(001) under amorphous Al₂O₃; in charge −1, 2.0 Å into the bixbyite In₂O₃ from interface 1, bixbyite In₂O₃(001) under amorphous Al₂O₃ (started beside O118)", "note": "In a cell of twice the area, charge −1 relaxed to other bonds, which is part of its change there.", "HSE06": 3.81, "HISS": 4.38, "TASK": 3.16, "r²SCAN": 2.96}, {"member": "in charge +1, 1.2 Å into the amorphous Al₂O₃ from interface 1, bixbyite In₂O₃(001) under amorphous Al₂O₃; in charge −1, 1.3 Å into the bixbyite In₂O₃ from interface 1, bixbyite In₂O₃(001) under amorphous Al₂O₃ (started beside O172)", "HSE06": 3.81, "HISS": 4.41, "TASK": 3.19, "r²SCAN": 2.97}, {"member": "in charge +1, 2.7 Å into the amorphous Al₂O₃ from interface 1, bixbyite In₂O₃(001) under amorphous Al₂O₃; in charge −1, 0.4 Å into the bixbyite In₂O₃ from interface 1, bixbyite In₂O₃(001) under amorphous Al₂O₃ (started beside O203)", "note": "In HSE06 these atoms have left their sites in the clean stack, by up to 2.0 Å: in charge +1, Al164. The energies and levels of such a charge include that rearrangement.", "HSE06": 4.09, "HISS": 4.79, "TASK": 3.23, "r²SCAN": 3.2}, {"member": "in charge +1, 2.1 Å into the amorphous Al₂O₃ from interface 1, bixbyite In₂O₃(001) under amorphous Al₂O₃; in charge −1, 1.5 Å into the amorphous Al₂O₃ from interface 1, bixbyite In₂O₃(001) under amorphous Al₂O₃ (started beside O193)", "HSE06": 4.23, "HISS": 4.8, "TASK": 3.63, "r²SCAN": 3.39}, {"member": "in charge +1, 4.2 Å into the amorphous Al₂O₃ from interface 2, bixbyite In₂O₃(001) over amorphous Al₂O₃; in charge −1, 5.2 Å into the amorphous Al₂O₃ from interface 1, bixbyite In₂O₃(001) under amorphous Al₂O₃ (started beside O181)", "note": "Its own record counts from the other face of bixbyite In₂O₃, whose edge differs by -0.16 eV in HSE06.", "HSE06": 3.75, "HISS": 4.44, "TASK": 2.98, "r²SCAN": 2.91}], "agreement": {"margin": 0.05, "HISS against HSE06": {"on_each_member's_sign": {"agree": 7, "disagree": 0}, "on_each_pair's_order": {"agree": 14, "disagree": 1, "too_close_to_tell": 6}, "mean_difference": 0.621, "mean_absolute_difference_as_percent_of_the_mean_size": 16.1, "mean_absolute_difference_in_changes_between_members_as_percent_of_their_mean_size": 22.9}, "TASK against HSE06": {"on_each_member's_sign": {"agree": 7, "disagree": 0}, "on_each_pair's_order": {"agree": 16, "disagree": 0, "too_close_to_tell": 5}, "mean_difference": -0.684, "mean_absolute_difference_as_percent_of_the_mean_size": 17.7, "mean_absolute_difference_in_changes_between_members_as_percent_of_their_mean_size": 43.3}, "r²SCAN against HSE06": {"on_each_member's_sign": {"agree": 7, "disagree": 0}, "on_each_pair's_order": {"agree": 17, "disagree": 0, "too_close_to_tell": 4}, "mean_difference": -0.849, "mean_absolute_difference_as_percent_of_the_mean_size": 22.0, "mean_absolute_difference_in_changes_between_members_as_percent_of_their_mean_size": 8.9}}}, {"quantity": "the formation energy of charge +1, in eV, with atoms exchanged with their elements and the Fermi level at the valence edge of bixbyite In₂O₃", "methods_and_checks": ["Plane-wave PAW DFT, with waves that fade out about a cutoff of 510 eV and end at 561, the one k-point (¼, ¼, ¼) and 0.01 eV of Gaussian smearing. The meta-GGA r²SCAN and the screened hybrid HSE06 each relaxed all the atoms, at a fixed lattice. Each cell is a periodic stack of 200 to 350 atoms or so, and a charge's images are corrected for in a model of layered dielectrics. Each charge has the lowest form that a search found near that site with the charge kept at the defect. Where a level lies outside the stack's gap, one of its charges is only metastable, and may lie several eV over a form that gives its carrier to the bands. A layer's band edges are calculated apart, in the same functional on a k-mesh, and lined up by the potential at its inner atoms. They are the bulk material's, and lack a thin layer's confinement, though a monolayer's are those of the lone sheet. A crystal's have r²SCAN's shift from spin–orbit coupling, which nothing else has, and a glass's lie in the tails of its bands. Against 10 measured levels of dangling bonds at Si and SiC under SiO₂, HSE06 was 0.58 eV off on average (28% of the gap). That failed our check, as it did no better between like cases than predicting no change. On Si its +1/0 levels were on average 0.31 eV too low (28%), and its 0/−1 levels 0.13 eV too high (12%). On SiC those of a C adatom over a second-layer C, which may not be the measured centre, were 2.01 eV too high (62%). Against 46 measured levels of main-group defects in bulk crystals, placed in the middle of such stacks' channels, HSE06 gave a value for 43, and was 0.13 eV off on average (7% of the gap). That missed our marks, but beat predicting no change between like cases. Against 24 measured levels of transition metals placed likewise, HSE06 was 0.18 eV off on average (13% of the gap). That passed our check. Against 9 measured levels in insulators, which are less surely assigned, HSE06 gave a value for 7, and was 0.54 eV off on average (8% of the insulator's calculated gap), mostly too low. That missed our marks, but beat predicting no change between like cases. Against 36 measured valence offsets at insulators, HSE06 was 0.73 eV off on average (36% of their size), mostly too low. That missed our marks, but beat predicting no change between like cases. HSE06's isotropic hyperfine couplings were a median of 22% from 9 measured ones. That missed our marks, but beat predicting no change between like cases. On amorphous Al₂O₃ on bixbyite In₂O₃(001): The disorder of so small a cell leaves a built-in field of about 0.5 V/nm in the film, in HSE06, which shifts its levels with depth."], "members": [{"member": "3.9 Å into the bixbyite In₂O₃ from interface 1, bixbyite In₂O₃(001) under amorphous Al₂O₃ (started beside O53)", "HSE06": -2.8, "HISS": -3.39, "r²SCAN": -1.98}, {"member": "2.9 Å into the bixbyite In₂O₃ from interface 1, bixbyite In₂O₃(001) under amorphous Al₂O₃ (started beside O100)", "HSE06": -2.78, "HISS": -3.43, "r²SCAN": -1.91}, {"member": "0.6 Å into the amorphous Al₂O₃ from interface 1, bixbyite In₂O₃(001) under amorphous Al₂O₃ (started beside O118)", "note": "In a cell of twice the area, charge −1 relaxed to other bonds, which is part of its change there.", "HSE06": -2.88, "HISS": -3.48, "r²SCAN": -2.03}, {"member": "1.2 Å into the amorphous Al₂O₃ from interface 1, bixbyite In₂O₃(001) under amorphous Al₂O₃ (started beside O172)", "HSE06": -3.44, "HISS": -4.03, "r²SCAN": -2.61}, {"member": "2.1 Å into the amorphous Al₂O₃ from interface 1, bixbyite In₂O₃(001) under amorphous Al₂O₃ (started beside O193)", "HSE06": -3.45, "HISS": -4.06, "r²SCAN": -2.62}, {"member": "2.7 Å into the amorphous Al₂O₃ from interface 1, bixbyite In₂O₃(001) under amorphous Al₂O₃ (started beside O203)", "note": "In HSE06 these atoms have left their sites in the clean stack, by up to 2.0 Å: in charge +1, Al164. The energies and levels of such a charge include that rearrangement.", "HSE06": -3.65, "HISS": -4.52, "r²SCAN": -2.63}, {"member": "4.2 Å into the amorphous Al₂O₃ from interface 2, bixbyite In₂O₃(001) over amorphous Al₂O₃ (started beside O181)", "note": "Its own record counts from the other face of bixbyite In₂O₃, whose edge differs by -0.16 eV in HSE06.", "HSE06": -2.91, "HISS": -3.67, "r²SCAN": -2.03}], "agreement": {"margin": 0.05, "all methods": {"on_each_member's_sign": {"agree": 7, "disagree": 0}, "on_each_pair's_order": {"agree": 13, "disagree": 0, "too_close_to_tell": 8}}, "HISS against HSE06": {"on_each_member's_sign": {"agree": 7, "disagree": 0}, "on_each_pair's_order": {"agree": 17, "disagree": 0, "too_close_to_tell": 4}, "mean_difference": -0.667, "mean_absolute_difference_as_percent_of_the_mean_size": 21.3, "mean_absolute_difference_in_changes_between_members_as_percent_of_their_mean_size": 27.5}, "r²SCAN against HSE06": {"on_each_member's_sign": {"agree": 7, "disagree": 0}, "on_each_pair's_order": {"agree": 14, "disagree": 0, "too_close_to_tell": 7}, "mean_difference": 0.871, "mean_absolute_difference_as_percent_of_the_mean_size": 27.8, "mean_absolute_difference_in_changes_between_members_as_percent_of_their_mean_size": 16.6}}}]}